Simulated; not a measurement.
{"film": "amorphous In–Ga–Zn oxide (In:Ga:Zn = 1:1:2)", "defect": "an oxygen vacancy", "method": "Plane-wave PAW DFT in VASP 6.6.1, with the potentials In_d, Ga_d_GW, Zn, O and H, at 450 eV, in a periodic amorphous cell of about 72 metal atoms, made self-consistent at the one k-point (¼, ¼, ¼). Each run begins with a rough one in PBEsol, which in a charged cell gives a BRMIX warning, as it starts from neutral atoms. Every run is a single point at a structure that r²SCAN relaxed in our DFT code, in a cell that a learned potential had quenched. A defect's structure is a minimum from a search about one site. It needn't be the lowest there, nor its charge the stable one. The cell has one defect for about 100 O, and a uniform background cancels any charge. Its O are matched to the perfect film's by the least movement, which also names any vacant site, and a distance from the defect is from the nearest of that site and its H. r²SCAN and LAK are meta-GGAs, and HSE06 is a screened hybrid. A hyperfine coupling, as ESR or ENDOR sees it, is between the cell's one unpaired electron and a nucleus, with the atoms at rest, scalar relativity and no spin–orbit coupling. It has an isotropic (Fermi contact) part and a dipolar one, and its principal values include both. The core's polarisation is included for O, and left out for the metals. The nuclear g-factors are 5.586 for ¹H, −0.758 for ¹⁷O, 1.231 for ¹¹⁵In, 1.344 for ⁶⁹Ga and 0.350 for ⁶⁷Zn, from PySCF's table. An atom's spin is that within its own sphere, so the atoms' spins add up to less than one, and H's small sphere holds only about 37% of a neutral H atom's. The spread is the share of the atoms over which the spin lies, by the participation ratio of their spins' sizes. The pattern's standard deviation is that in field of all the ESR lines together, resolved splittings included, from the couplings of all the cell's In, Ga and H, taken as those isotopes, over all directions, at a g of 2 and in a much greater field. It isn't one line's width, and where one nucleus gives most of it, ESR may see separate lines. In, Ga and Zn count as bonded to O within 2.65, 2.35 and 2.5 Å, and to H within 2.45, 2.2 and 2.25, and H to O within 1.3.", "film's_making": "The film is modelled by 8 cubic, periodic and stoichiometric cells of 162 atoms, with no surface and no hydrogen of their own. A learned potential cooled each from a melt, at 30 K/ps from 1,900 to 700 K, at no pressure. Most compositions were cooled more slowly, but those like this one then tend to crystallise. r²SCAN relaxed the cells to zero pressure, though a cube keeps a shear stress of about 1 GPa, and aged them: it put a vacancy (neutral, and +2) or a proton at each O, or a hydride beside each metal atom, relaxed, undid that and relaxed again, and kept any form that was over 0.04 eV lower with no O–O or metal–metal bond. A wider search can still find lower ones. A sputtered or ALD film isn't made so, and its structure may differ.", "known_errors": "Such a form is almost never the stable one, and many sites have none. Of about 2,100, 99% lay over the mean of the two neighbouring charges in HSE06, and a neutral H atom by 1.7 to 3.2 eV. In eight small radicals in r²SCAN, each element's largest principal values were on average within 3% of those of PySCF with all electrons. In another, whose spin lies in a p orbital of O, r²SCAN's isotropic part there was 50% too large, and HSE06's 4%. At a Zn with spin in its d shell, the core's term that is left out can exceed the isotropic coupling. In six defects' cells in r²SCAN, four k-points moved the largest isotropic coupling by at most 3%, though in three the gap closed, so a larger cell, which wasn't tried, might not hold the electron so. LAK's and HSE06's values are at r²SCAN's structure, and would differ at their own. No second code has repeated a film.", "lab_check": "Against the largest principal values at ten nuclei, of interstitial Zn in ZnSe, H in CaF₂, muonium in MgO and the radicals ZnH, GaO and InO, HSE06's median miss was 5%, with eight within 30%, which passes our bars of 15% and three quarters. r²SCAN's was 5%, and LAK's 6%. But the only Ga and In among them, in GaO and InO, were 46 and 68% too small in HSE06, 30 and 44% in r²SCAN, and 10 and 12% in LAK. We found no measured coupling of a vacancy, or in a film.", "series": "Hyperfine couplings: oxygen vacancies in amorphous In–Ga–Zn oxide (In:Ga:Zn = 1:1:2)", "cell": {"name": "cell 3, site 122", "atoms_with_no_defect": "In18 Ga18 Zn36 O90", "side_Å": 12.61, "film's_density_g/cm³": 5.67}, "charge": "+1", "metals_about_the_vacant_site_in_the_perfect_film": "InGaZn2", "atoms_within_4_Å_of_the_defect_or_described_below,_by_their_numbers_in_this_cell,_xyz_in_Å": "the vacant site: 0.00 0.00 0.00; Zn 62: 1.57 -0.71 0.59; In 15: -1.34 -1.55 0.06; O 72: 1.01 0.75 1.74; Zn 51: -0.86 1.26 1.72; O 154: -0.33 2.07 -1.20; Ga 31: -0.56 0.62 -2.36; O 138: -2.24 -0.04 1.22; O 149: -0.84 -1.53 -1.99; O 140: 2.93 -0.35 -0.68; O 94: -2.47 0.55 -1.78; O 112: 1.09 0.09 -2.95; Zn 56: 1.82 2.35 1.24; O 73: 1.95 -2.44 1.37; O 81: -0.95 -3.01 1.53; Zn 46: 2.68 0.97 -2.18; In 2: -2.35 2.62 -0.87; O 88: -1.83 2.83 1.36; Ga 18: 0.59 -2.85 2.55; Zn 54: 0.91 0.38 3.74; O 132: -3.34 -1.94 -0.68; O 90: -1.07 0.70 3.71; Zn 60: 0.95 3.55 -1.48; In 9: -1.29 -4.94 0.75; In 17: -0.15 -3.50 -2.47", "about_this_form": ["In r²SCAN this form's highest filled level lies over the conduction edge or within 0.6 eV of it, so in a larger cell the band may take its electrons."], "electrons": "one more than O²⁻, OH⁻, H⁻ and H₂ need", "spin's_spread": {"r²SCAN": 0.079, "LAK": 0.07, "HSE06": 0.057}, "atom_with_the_most_spin_in_its_sphere": {"r²SCAN": "In 15", "LAK": "In 15", "HSE06": "In 15"}, "nuclei,_which_are_any_H_and_the_atoms_with_the_most_spin_or_contact_density": [{"nucleus": "¹¹⁵In of atom 15", "neighbours": "O at 2.11, 2.11, 2.11 and 2.17 Å; nearest metal Zn at 3.07 Å", "from_the_defect_Å": 2.05, "in_the_perfect_film": "O at 2.08, 2.11, 2.12, 2.12 and 2.16 Å; nearest metal Ga at 2.94 Å", "moved_from_there_Å": 0.11, "spin_in_s,_p_and_d": {"r²SCAN": "0.073 0.038 0.010", "LAK": "0.078 0.044 0.008", "HSE06": "0.092 0.041 0.012"}, "isotropic_coupling_MHz": {"r²SCAN": 2302, "LAK": 2341, "HSE06": 2628}, "principal_values_MHz": {"r²SCAN": [2250, 2255, 2400], "LAK": [2282, 2285, 2457], "HSE06": [2569, 2573, 2742]}}, {"nucleus": "¹⁷O of atom 149", "neighbours_(and_how_many_O_each_metal_has)": "Zn at 2.06 Å (5 O), In at 2.11 Å (4 O), In at 2.14 Å (5 O), Ga at 2.20 Å (5 O)", "from_the_defect_Å": 2.65, "in_the_perfect_film": "Zn at 2.03 Å (5 O), In at 2.07 Å (5 O), In at 2.12 Å (5 O), Ga at 2.19 Å (5 O)", "moved_from_there_Å": 0.17, "spin_in_s,_p_and_d": {"r²SCAN": "0.009 0.067 0.000", "LAK": "0.009 0.074 0.000", "HSE06": "0.010 0.071 0.000"}, "isotropic_coupling_MHz": {"r²SCAN": -78, "LAK": -81, "HSE06": -88}, "principal_values_MHz": {"r²SCAN": [-65, -65, -104], "LAK": [-68, -69, -107], "HSE06": [-74, -74, -117]}}, {"nucleus": "⁶⁷Zn of atom 62", "neighbours": "O at 1.89, 1.93 and 1.94 Å; nearest metal Zn at 2.92 Å", "from_the_defect_Å": 1.82, "in_the_perfect_film": "O at 1.90, 1.95, 1.96 and 2.12 Å; nearest metal Zn at 2.86 Å", "moved_from_there_Å": 0.8, "spin_in_s,_p_and_d": {"r²SCAN": "0.032 0.030 0.009", "LAK": "0.033 0.034 0.010", "HSE06": "0.034 0.033 0.009"}, "isotropic_coupling_MHz": {"r²SCAN": 145, "LAK": 144, "HSE06": 149}, "principal_values_MHz": {"r²SCAN": [137, 139, 158], "LAK": [136, 137, 160], "HSE06": [142, 143, 163]}}, {"nucleus": "¹⁷O of atom 81", "neighbours_(and_how_many_O_each_metal_has)": "Ga at 1.86 Å (4 O), In at 2.10 Å (5 O), In at 2.11 Å (4 O)", "from_the_defect_Å": 3.51, "in_the_perfect_film": "Ga at 1.86 Å (4 O), In at 2.08 Å (5 O), In at 2.09 Å (5 O)", "moved_from_there_Å": 0.11, "spin_in_s,_p_and_d": {"r²SCAN": "0.007 0.042 0.000", "LAK": "0.007 0.046 0.000", "HSE06": "0.008 0.044 0.000"}, "isotropic_coupling_MHz": {"r²SCAN": -66.9, "LAK": -68.2, "HSE06": -74.9}, "principal_values_MHz": {"r²SCAN": [-58.4, -58.6, -83.5], "LAK": [-59.7, -60.2, -84.7], "HSE06": [-65.6, -65.9, -93.3]}}, {"nucleus": "¹¹⁵In of atom 9", "neighbours": "O at 2.02, 2.05, 2.10, 2.13 and 2.33 Å; nearest metal Ga at 3.04 Å", "from_the_defect_Å": 5.16, "in_the_perfect_film": "O at 2.07, 2.09, 2.11, 2.14 and 2.22 Å; nearest metal Ga at 3.10 Å", "moved_from_there_Å": 0.08, "spin_in_s,_p_and_d": {"r²SCAN": "0.003 0.001 0.001", "LAK": "0.003 0.001 0.001", "HSE06": "0.004 0.002 0.001"}, "isotropic_coupling_MHz": {"r²SCAN": 106, "LAK": 85, "HSE06": 98}, "principal_values_MHz": {"r²SCAN": [104, 104, 110], "LAK": [82, 83, 89], "HSE06": [96, 96, 103]}}, {"nucleus": "¹¹⁵In of atom 17", "neighbours": "O at 2.07, 2.10, 2.13, 2.14 and 2.36 Å; nearest metal Ga at 3.13 Å", "from_the_defect_Å": 4.28, "in_the_perfect_film": "O at 2.07, 2.10, 2.13, 2.15 and 2.38 Å; nearest metal Ga at 3.10 Å", "moved_from_there_Å": 0.08, "spin_in_s,_p_and_d": {"r²SCAN": "0.003 0.000 0.000", "LAK": "0.002 0.000 0.000", "HSE06": "0.003 0.000 0.000"}, "isotropic_coupling_MHz": {"r²SCAN": 86.8, "LAK": 60.8, "HSE06": 81.4}, "principal_values_MHz": {"r²SCAN": [85.8, 86.4, 88.4], "LAK": [59.7, 60.5, 62.3], "HSE06": [80.1, 80.6, 83.5]}}], "ESR_pattern's_standard_deviation_mT": {"whole": {"r²SCAN": 237.3, "LAK": 240.9, "HSE06": 270.4}, "without_the_nucleus_that_adds_most": {"r²SCAN": 22.0, "LAK": 15.9, "HSE06": 17.6}}, "run_times": ["r²SCAN single point with spin, and hyperfine couplings, in VASP (161 atoms): 2,949 s on 16 vCPUs (AMD EPYC).", "LAK single point with spin, and hyperfine couplings, in VASP (161 atoms): 2,029 s on 16 vCPUs (Intel Xeon).", "HSE06 single point with spin, and hyperfine couplings, in VASP (161 atoms): 3,770 s on 32 vCPUs (AMD EPYC)."]}